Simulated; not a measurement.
{"formula": "Fe2HfSi", "space_group": "Fm-3m", "property": "band gap", "method": {"name": "HSE06, without phonons or spin–orbit coupling, but for the values that name the coupling", "program": "dft", "known_error": "In our tests on eight compounds of Cr, Fe, Co or Ni without moments, HSE06's gap was always wider than the measured one, by 0.5 to 2.3 eV, about as much as it lay above plain r²SCAN's."}, "notes": ["The change that spin–orbit coupling makes to the gap is from HSE06 made self-consistent with it.", "The remaining notes are on the crystal's structure and ground state.", "r²SCAN puts the magnetic metals Cr, Fe and Co too low in energy beside many of their compounds, so one that has been made can seem unstable, most of all where that element is among its competing phases."], "structure": {"cell": {"a": 5.854}, "sites": [["Fe", "8c", 0.25, 0.25, 0.25], ["Hf", "4a", 0, 0, 0], ["Si", "4b", 0.5, 0.5, 0.5]], "relaxed_in": "r²SCAN", "starting_structure": "a calculated one from the Alexandria database"}, "values": {"band_gap_eV": 2.02, "gap_type": "indirect", "valence_top_at": "Γ", "conduction_bottom_at": "X", "least_direct_gap_eV": 2.05, "least_direct_gap_at": "Γ", "band_gap_with_spin_orbit_eV": 1.95, "gap_type_with_spin_orbit": "indirect, but nearly direct", "least_direct_gap_with_spin_orbit_eV": 1.98}, "ground_state": {"method": "r²SCAN", "program": "dft", "energy_above_hull_meV_per_atom": 189, "band_gap_eV": 0.76, "band_gap_with_spin_orbit_eV": 0.73, "magnetic_order": "none"}, "run_times": {"this_property": ["HSE06 single point with band energies (4 atoms, 7×7×7 k-mesh, bands at 3 k-points): 5 s on 16 vCPUs (AMD EPYC).", "HSE06 single point (4 atoms, 4×4×4 k-mesh): 4 s on 16 vCPUs (AMD EPYC).", "HSE06+SOC single point (4 atoms, 4×4×4 k-mesh): 12 s on 16 vCPUs (AMD EPYC).", "Together these used 5.6 vCPU-minutes."]}}